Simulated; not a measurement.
{"formula": "C16H20CoO10", "space_group": "P-1", "property": "effective masses", "method": {"name": "r²SCAN+rVV10 without spin–orbit coupling or phonons, as the bare bands' conductivity masses, averaged over each edge's carriers at 300 K", "program": "The DFT code and BoltzTraP2 26.3.1", "known_error": "We have no test on magnets or on bands as narrow as its electrons' and holes', whose masses depend strongly on the functional, and whose real carriers often hop as small polarons."}, "notes": ["A carrier's mass is the harmonic mean over directions.", "The distance to the next band is the least at one k-point, among the states within 0.1 eV of the edge.", "A density-of-states mass is that of one band with both spins which would hold as many carriers.", "The moments are held in their order, which a real crystal may have lost at 300 K. Another order, even of nearly the same energy, can halve or double a heavy mass.", "Values are capped at 50 mₑ. A heavier mass is only rough, and the interpolation's noise can make it far too light.", "Coordinates of k are in the reciprocal axes of the conventional cell.", "The remaining notes are on the crystal's structure and ground state.", "Without a U, the gap in r²SCAN+rVV10 of a compound with moments on an open d shell can be several times too narrow.", "r²SCAN+rVV10 can choose the wrong magnetic order, or give one to a crystal that really has none."], "caution": "Some of these results are doubtful; see the notes after them.", "values": {"electron_mass_mₑ": "over 50", "electron_masses_by_direction_mₑ": {"at 2° from a": "over 50", "at 3° from b": "over 50", "normal to the ab plane": "over 50"}, "electron_density_of_states_mass_mₑ": 15, "effective_density_of_conduction_states_at_300_K_per_cm3": 1.4e+21, "conduction_bottom_at": "zone-boundary point k = (0.5, 0, 0)", "distance_to_the_next_conduction_band_of_its_spin_eV": 0.64, "distance_to_the_conduction_bottom_of_the_other_spin_eV": 0.68, "hole_mass_mₑ": 35, "hole_masses_by_direction_mₑ": {"at 4° from a": 13, "along b": "over 50", "normal to the ab plane": "over 50"}, "hole_density_of_states_mass_mₑ": 8.6, "effective_density_of_valence_states_at_300_K_per_cm3": 6.3e+20, "valence_top_at": "Γ", "distance_to_the_next_valence_band_of_its_spin_eV": 0.01, "distance_to_the_valence_top_of_the_other_spin_eV": 0.4}, "structure": {"cell": {"a": 4.84, "b": 5.475, "c": 15.139, "alpha": 86.7, "beta": 82.87, "gamma": 85.51}, "sites": [["Co", "1a", 0, 0, 0], ["H", "2i", 0.0603, 0.6721, 0.4033], ["H", "2i", 0.0851, 0.3072, 0.3026], ["H", "2i", 0.2561, 0.6297, 0.9418], ["H", "2i", 0.2272, 0.2783, 0.7182], ["H", "2i", 0.2418, 0.292, 0.8742], ["H", "2i", 0.2833, 0.6296, 0.5026], ["H", "2i", 0.3471, 0.4584, 0.2311], ["H", "2i", 0.442, 0.7095, 1.0144], ["H", "2i", 0.4682, 0.064, 0.8813], ["H", "2i", 0.4342, 0.4199, 0.3764], ["C", "2i", 0.0766, 0.1626, 0.6009], ["C", "2i", 0.0858, 0.9844, 0.5373], ["C", "2i", 0.0789, 0.2635, 0.1636], ["C", "2i", 0.2395, 0.1369, 0.6702], ["C", "2i", 0.2356, 0.29, 0.2428], ["C", "2i", 0.2672, 0.7761, 0.5484], ["C", "2i", 0.4208, 0.9282, 0.6788], ["C", "2i", 0.4322, 0.7465, 0.6176], ["O", "2i", 0.1375, 0.5972, 0.8412], ["O", "2i", 0.1791, 0.1054, 0.1084], ["O", "2i", 0.2536, 0.6776, 0.0039], ["O", "2i", 0.316, 0.1632, 0.9141], ["O", "2i", 0.4258, 0.0822, 0.2517]], "relaxed_in": "r²SCAN+rVV10", "starting_structure": "a measured one from the Crystallography Open Database"}, "ground_state": {"method": "r²SCAN+rVV10", "program": "dft", "energy_above_hull_meV_per_atom": 157, "magnetic_order": "ferromagnetic", "kind_of_order_is_decided_in_this_method": false}, "notes_on_the_results": {"notes": ["Electrons, whose edge lies at the zone-boundary point k = (0.5, 0, 0): 76 mₑ at 2° from a, 1000 at 3° from b and 9300 normal to the ab plane, with a harmonic mean of 210. Their density-of-states mass, that of one band with both spins which would hold as many carriers as all their valleys do, is 14.9 mₑ. At the edge's own wavevector, the next band of its spin lies 1.06 eV higher. Among the states within 0.1 eV of the edge, that vertical distance falls to about 0.64 eV. The other spin's edge lies about 0.68 eV higher.", "Holes, whose edge lies at Γ: 12.9 mₑ at 4° from a, 120 along b and 46000 normal to the ab plane, with a harmonic mean of 35.1. Their density-of-states mass, that of one band with both spins which would hold as many carriers as all their valleys do, is 8.59 mₑ. At the edge's own wavevector, the next band of its spin lies 0.17 eV lower. Among the states within 0.1 eV of the edge, that vertical distance falls to about 0.01 eV. The other spin's edge lies about 0.40 eV lower.", "HSE06 puts the conduction bottom at Γ, so the electrons' masses may differ from these.", "HSE06 puts the valence top at zone-boundary point k = (0.5, 0, 0.5), so the holes' masses may differ from these.", "The gap of these bands, 1.78 eV, is well under HSE06's, 3.58, but HSE06 can overstate the gaps of such compounds, so either may be the nearer.", "The remaining notes are on the crystal's structure and ground state.", "Its volume ends 6% smaller than in the measured structure from which it began. The calculation leaves out thermal and zero-point expansion.", "The magnetic order is undecided, since the lowest states are too close to rank with confidence.", "The gap depends on the order: in r²SCAN+rVV10 and on the same k-points, another state, with opposed spins and no net moment, has a gap that is 0.06 eV wider."]}, "run_times": {"this_property": ["r²SCAN+rVV10 single point with band energies, 4 runs (47 atoms, 120 k-points, spin-polarised): from 60 s (bands at 71 k-points) to 1.8 min (bands at 320 k-points) on 16 vCPUs (AMD EPYC), summing to 5.8 min.", "BoltzTraP2, band interpolation and Boltzmann transport (47 atoms, 5 bands, 71 irreducible k-points): 4 s on 4 vCPUs (AMD EPYC).", "Together these used 94 vCPU-minutes."]}}